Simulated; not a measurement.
{"formula": "CdPaCl6", "space_group": "R-3", "property": "refractive index and optical absorption", "method": {"name": "r²SCAN+rVV10 by independent particles, moved to HSE06's gap, without excitons, local fields, phonons or spin–orbit coupling", "program": "dft", "known_error": "We have no test on magnets, and in our tests on 54 other crystals with direct gaps over 1.2 eV, it missed the refractive index measured below the gap by 3% on average."}, "notes": ["Spin–orbit coupling, which is left out, splits a partly filled f shell, and may change the gap and this spectrum markedly.", "The onsets share the error of HSE06's gap. We have no test on such magnets, and in our tests on four magnetic dioxides of actinides HSE06 missed the measured gap by 0.3 eV on average.", "Coordinates of k are in the reciprocal axes of the conventional cell.", "The remaining notes are on the crystal's structure and ground state.", "Few compounds of Pa have been made, so a missing competing phase is likelier than usual.", "A partly filled 5f shell has several states in r²SCAN, and a calculation can end in one that is up to 0.1 eV per atom above the lowest, with another gap and another ranking of the magnetic orders.", "r²SCAN puts the filled 5f levels of protactinium too high and the empty ones too low, so the real gap may be much wider than r²SCAN's, as it was by 1.5 to 2 eV in our tests of three dioxides.", "With spin–orbit coupling a gap in r²SCAN+rVV10 is usually too narrow, so it needn't be nearer the real one than the gap without.", "r²SCAN+rVV10 can choose the wrong magnetic order, or give one to a crystal that really has none."], "caution": "Some of these results are doubtful; see the notes after them.", "structure": {"cell": {"a": 6.436, "c": 18.177}, "sites": [["Cd", "3a", 0, 0, 0], ["Pa", "3b", 0, 0, 0.5], ["Cl", "18f", -0.0013, 0.3275, 0.2509]], "relaxed_in": "r²SCAN+rVV10", "starting_structure": "a calculated one from the Alexandria database"}, "values": {"refractive_index_at_long_wavelengths": 1.81, "electronic_permittivity": 3.27, "refractive_index_at_589_nm": 1.84, "birefringence_at_long_wavelengths": 0.002, "birefringence_at_589_nm": 0.002, "abbe_number": 39, "onset_of_direct_absorption_at_1_per_μm_eV": 4.67, "onset_above_band_gap_eV": 1.67, "onset_of_direct_absorption_at_10_per_μm_eV": 6.23, "direct_absorption_at_589_nm_per_μm": 0, "efficiency_of_an_ideal_solar_cell_0.5_μm_thick_by_direct_absorption_percent": 0.6}, "ground_state": {"method": "r²SCAN+rVV10", "program": "dft", "energy_above_hull_meV_per_atom": 35, "magnetic_order": "ferromagnetic", "kind_of_order_is_decided_in_this_method": false}, "notes_on_the_results": {"notes": ["Every transition is moved up by 1.94 eV, which makes the least direct gap 2.99 eV, as in HSE06. That is also its band gap.", "The transition across r²SCAN+rVV10's least direct gap, at the zone-boundary point k = (0, 0, 1.5), is forbidden or nearly so: its Kane energy 2|p|²/m is under 0.01 eV. No transition at that point up to 3.0 eV higher has a mean Kane energy of 1 eV.", "Direct absorption that is under 1 per μm, but can still matter in a thick piece, begins at the least direct gap of 2.99 eV.", "Some polarisation reaches 1 per μm at 3.63 eV, but from 3.66 to 4.64 eV none does, and only at 4.77 eV do they all. By axis, it is first reached at 3.63 eV across c and 4.77 eV along c. In between, the strongest absorption falls back to 0.04 per μm, at 3.73 eV.", "Up to 10 eV, the mean ε₂, smoothed by 0.1 eV, has peaks of 0.29 at 4.9 eV, 2.6 at 6.7 eV and 5.1 at 8.6 eV.", "Sunlight (AM1.5G) offers 1.9 mA/cm² above the band gap of 2.99 eV, of which a film 500 nm thick on a mirror, with no reflection at its front, absorbs 0.3. With only the radiative loss of a perfect absorber with that gap, a film's efficiency would be 0.6%. That is as uncertain as the absorption near the edge.", "The shift exceeds the gap that it corrects, so the strength of the absorption near the edge is uncertain. Where that absorption is strong, the index is uncertain too, even at long wavelengths. In a magnet one shift for all transitions is crude, and those within an ion's own shell, which colour many such crystals, are missing. With Pa, spin–orbit coupling could lower the edge by anything from almost nothing to about 1.2 eV, and no value from this spectrum is corrected for that. If p, d or f levels of Pa form a band edge, spin–orbit coupling mixes them, which can brighten a weak or forbidden transition, though not one that parity forbids, and can shrink the spread between polarisations. r²SCAN+rVV10 misplaces the f levels of Pa, so the transitions from or to them are unreliable.", "A weaker band lies below the main absorption, and the onset at 1 per μm may be either's.", "The remaining notes are on the crystal's structure and ground state.", "The ground state's moments on protactinium are the spins alone, without the orbital moments that spin–orbit coupling brings. The real moments on protactinium, and their order, may be quite different, or they may vanish.", "The magnetic order is undecided, since the lowest states are too close to rank with confidence.", "The gap depends on the order: in r²SCAN+rVV10 and on the same k-points, another state, with opposed spins and no net moment, has a gap that is 0.09 eV wider."]}, "run_times": {"this_property": ["HSE06 single point with band energies, 2 runs (8 atoms, 50 k-points, bands at 3 k-points, spin-polarised): 2.3 to 3.1 min each on 16 vCPUs (Intel Xeon).", "PBEsol+U single point, 2 runs (8 atoms, 16 k-points, spin-polarised): 4 to 5 s each on 4 vCPUs (Intel Xeon).", "PBEsol+U search for the lowest filling of the orbitals (8 atoms, 16 k-points, spin-polarised, light settings): 6 s on 4 vCPUs (Intel Xeon).", "r²SCAN+rVV10 single point with independent-particle optics, 2 runs (8 atoms, 200 k-points, spin-polarised): 20 s (1 k-point for the optics, 25 empty bands) and 2.5 min (52 empty bands, k·p interpolation between the k-points) on 16 vCPUs (Intel Xeon).", "Together these used 2.2 vCPU-hours."]}}